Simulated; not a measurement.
{"formula": "MgTa4Se8", "space_group": "P6_3/mmc", "property": "optical response and colour of a metal", "method": {"name": "r²SCAN", "program": "dft", "known_error": "In our tests on 21 metals, its reflectance near 633 nm missed the measured one by 4 percentage points in the median, but by 19 to 28 in copper, TiN and AuAl₂, and in an earlier test by 38 in VN."}, "notes": ["The spectrum is that of independent particles, without local fields or spin–orbit coupling. The free electrons' damping isn't calculated, but taken as 0.1 eV. The transitions between bands are smeared by 0.1 eV, and their lifetimes, which would smooth peaks and dips, are left out.", "A reflectance is a flat surface's at normal incidence, and the colour is that of its mirror reflection in daylight. They and ε are means over polarisations. The film is free-standing and has that mean ε, and the sunlight is AM1.5G. The sphere is far smaller than the wavelength, and a value for a range is a mean over photon energy.", "The lowest plasmon is taken as the first energy at which ε₁ rises through zero with an ε₂ under 2, or under 5 if that zero is sharp. The strongest peak of energy loss can lie far higher."], "structure": {"cell": {"a": 6.961, "c": 13.455}, "sites": [["Mg", "2a", 0, 0, 0], ["Ta", "2b", 0, 0, 0.25], ["Ta", "6h", 0.4874, 0.9748, 0.25], ["Se", "4f", "1/3", "2/3", 0.1192], ["Se", "12k", 0.1698, 0.3396, 0.6293]], "relaxed_in": "r²SCAN", "starting_structure": "a guess, made by putting other elements into another crystal's structure, and relaxing or resizing it with learned potentials"}, "values": {"unscreened_plasma_energy_of_free_electrons_eV": 1.24, "polarisation_of_plasmon_and_onset": "along c", "lowest_plasmon_eV": 0.56, "interband_onset_eV": null, "width_of_clear_window_above_plasmon_eV": 0.59, "reflectance_percent": {"450 nm": 33, "550 nm": 29, "633 nm": 30, "650 nm": 30}, "permittivity_at_633_nm": {"ε1": 11, "ε2": 4.2}, "interband_ε2": {"0.5 eV": 11, "0.75 eV": 12, "1 eV": 2.2, "1.25 eV": 0.7, "1.5 eV": 0.75, "2 eV": 4.4, "3 eV": 7.1, "5 eV": 11}, "colour_CIELAB": {"L*": 61, "a*": 3, "b*": -3, "C*": 5}, "sunlight_absorbed_by_an_opaque_piece_percent": 70, "daylight_through_a_10_nm_film_percent": 56, "width_of_hyperbolic_range_eV": 0.0, "absorption_of_a_small_sphere_in_water_um2_per_um3": {"400 to 700 nm": 5.5, "700 to 1350 nm": 4.3}, "mean_interband_ε2_from_800_to_2500_nm": 4.6}, "ground_state": {"method": "r²SCAN", "program": "dft", "energy_above_hull_meV_per_atom": 0, "magnetic_order": "none"}, "notes_on_the_results": {"notes": ["The free electrons' plasma energy is 1.24 eV (1.2 across c and 1.3 along c). The plasmon is given for light polarised along c, where the crystal conducts best. With the transitions between bands, the lowest plasmon lies at 0.56 eV, where that polarisation's ε₁ rises through zero and ε₂, with the free electrons' part, is 1.5. By axis, the lowest plasmons are: 1.08 eV across c and 0.56 eV along c.", "Up to 8 eV, the mean ε₂ of the transitions between bands has local peaks of 5.1 at 2.2 eV and 12 at 5.5 eV. For light polarised along c, the ε₂ of the transitions between bands is already over 1 at 0.3 eV, the lowest energy that is looked at, so no onset is given. But it falls under 1 higher up. Counting only energies below 5 eV, it stays there longest from 0.50 eV, and that stretch ends at 1.15 eV. It stays under 1 from the plasmon up to 1.15 eV, which is a clear window of 0.59 eV.", "At 633 nm, depending on the polarisation, it reflects 33% across c and 25% along c, a contrast of 8 points.", "Between 0.5 and 5 eV, a small sphere of it in water absorbs with its most prominent peak at 1.01 eV, where its cross-section for each volume is 21 μm² per μm³ and ε is −2.3 + 3.0i for the polarisation that absorbs most. By 5 eV that cross-section has risen further, to 28. The sphere's plasmon needs ε₁ near −3.5 and a small ε₂.", "From 6.17 eV to 6.97 eV, ε₁ is negative for one polarisation and positive for another, and that is the widest of several such stretches. But to count as hyperbolic it has to be larger in size than ε₂ in both, and no such range is 0.05 eV wide. Within that stretch it comes nearest at 6.76 eV, where ε is −1.5 + 6.9i across c and 1.8 + 11i along c."]}, "run_times": {"this_property": ["r²SCAN single point with independent-particle optics (26 atoms, 196 k-points, 390 bands, k·p interpolation between the k-points): 2.7 min on 16 vCPUs (Intel Xeon)."]}}